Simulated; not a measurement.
{"formula": "SrAg2GaAl", "space_group": "Imm2", "property": "relaxed structure and formation energy", "method": {"name": "r²SCAN", "program": "dft", "known_error": "On alloys and other crystals with few anions or none in our tests, it missed measured formation enthalpies by 0.05 eV per atom and volumes by 1.5% on average. Its competing phases and elements may have used any of our builds. Put on one zero, their energies agreed within 0.13 meV per atom in nine of ten, but about one magnetic run in fifty ended in another state."}, "notes": ["A learned potential took the relaxation's first steps, and DFT finished it. No distortion of lower symmetry was looked for, except any that an order of spins or orbitals brings, so the crystal may be unstable against one.", "The hull is built from a list of measured and predicted phases of these elements, in the same method. Most of those were relaxed by a learned potential and then loosely by DFT, which in a few left the potential's cell as it was.", "In our tests the cohesive energies of 22 transition metals missed by 0.4 eV per atom on average, and a compound carries its elements' errors in proportion.", "The states at the Fermi level are averaged over about 0.1 eV.", "A label such as Ag1 counts that element's sites, in the structure's order.", "The formation energy is relative to fcc Sr (ferromagnetic in r²SCAN, unlike the real metal; the moments lower that metal by about 8 meV per Sr atom), fcc Ag, α-Ga and fcc Al.", "Our list of phases has no other structure of this formula, so none was compared."], "structure": {"cell": {"a": 4.443, "b": 4.542, "c": 10.969}, "sites": [["Sr", "2a", 0, 0, 0], ["Ag", "2a", 0, 0, 0.3839], ["Ag", "2b", 0, 0.5, 0.7347], ["Ga", "2a", 0, 0, 0.6211], ["Al", "2b", 0, 0.5, 0.2492]], "relaxed_in": "r²SCAN", "before_relaxation": {"source": "a calculated one from the Alexandria database", "space_group": "Imm2", "cell": {"a": 4.427, "b": 4.515, "c": 11.304}, "sites": [["Sr", "2a", 0, 0, 0], ["Ag", "2a", 0, 0, 0.386], ["Ag", "2b", 0, 0.5, 0.7342], ["Ga", "2a", 0, 0, 0.6184], ["Al", "2b", 0, 0.5, 0.2501]]}}, "values": {"formation_energy_eV_per_atom": -0.297, "energy_above_hull_meV_per_atom": 55, "cohesive_energy_eV_per_atom": 3.09, "band_gap_eV": 0.0, "states_at_fermi_level_per_eV_per_atom": 0.34, "unenhanced_sommerfeld_coefficient_mJ_per_K2_per_mol_of_atoms": 0.79, "density_g_per_cm3": 6.0, "volume_Å3_per_atom": 22.14, "magnetic_order": "none", "dimensions_of_bonding": 3, "is_polar": true, "nearest_neighbours_Å": {"Ag–Ga": 2.59, "Ga–Al": 2.63, "Sr–Ag": 3.4}, "neighbours": {"Sr": "8 Ag (2 at 3.40, 4 at 3.42 and 2 at 3.69 Å), 4 Ga at 3.44 Å and 4 Al (2 at 3.54 and 2 at 3.55 Å)", "Ag1": "1 Ga at 2.60 Å, 2 Al at 2.71 Å, 2 Ag at 2.76 Å and 4 Sr at 3.42 Å", "Ag2": "2 Ga at 2.59 Å, 2 Ag at 2.76 Å, 4 Al at 3.18 Å and 4 Sr (2 at 3.40 and 2 at 3.69 Å) [distorted cuboctahedron]", "Ga": "3 Ag (2 at 2.59 and 1 at 2.60 Å), 2 Al at 2.63 Å and 4 Sr at 3.44 Å", "Al": "2 Ga at 2.63 Å, 6 Ag (2 at 2.71 and 4 at 3.18 Å) and 4 Sr (2 at 3.54 and 2 at 3.55 Å) [distorted cuboctahedron]"}, "lowest_mixture_of_other_formulas": [{"formula": "Sr2Ag6Al3", "space_group": "R-3c", "share_of_atoms": 0.44, "formation_energy_eV_per_atom": -0.286, "structure_is_by_analogy": true}, {"formula": "SrGa2", "space_group": "P6/mmm", "share_of_atoms": 0.3, "formation_energy_eV_per_atom": -0.602, "structure_is_from": "the Materials Project"}, {"formula": "SrAg8Al4", "space_group": "I4/mmm", "share_of_atoms": 0.26, "formation_energy_eV_per_atom": -0.176, "structure_is_from": "OQMD"}], "energy_above_that_mixture_meV_per_atom": 55}, "notes_on_the_results": {"notes": ["No lower state came from starting with parallel spins."]}, "run_times": {"relaxation_and_ground_state": ["The learned potential PET-MAD, first guess at the structure, which DFT may not use (5 atoms): 14 s on 4 vCPUs (AMD EPYC).", "r²SCAN single point, 5 runs (5 atoms): from 7 s (288 k-points, light settings) to 15 s (864 k-points) on 4 vCPUs (AMD EPYC), summing to 50 s.", "r²SCAN relaxation (5 atoms, 432 k-points, 6 steps): 28 s on 4 vCPUs (AMD EPYC).", "r²SCAN single point with band energies (5 atoms, 432 k-points, bands at 327 k-points): 25 s on 4 vCPUs (AMD EPYC).", "Together these used 7.8 vCPU-minutes."]}}